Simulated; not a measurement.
{"formula": "Ra2LuSbO6", "space_group": "Fm-3m", "property": "electric field gradients and quadrupole couplings", "method": {"name": "r²SCAN", "program": "dft", "known_error": "In our tests on 74 crystals, 83 quadrupole couplings of various elements lay typically 10% from the measured ones, and within 25% four times in five, though small ones can be far off."}, "notes": ["The gradients are for atoms at rest. Vzz is the tensor's principal value of largest size. A coupling is the size of eQVzz/h, for the isotope's tabulated quadrupole moment Q (Stone, IAEA, INDC(NDS)-0833, 2021).", "Spin–orbit coupling is left out, which can move the gradients at and beside Lu and Sb. In our tests it moved some heavy elements' by next to nothing, and Bi's in Bi₂Se₃ by over half.", "The remaining notes are on the crystal's structure and ground state.", "Nearly all the compounds of Ra from which the hull is built are copies of like elements' compounds, so a missing competing phase is likelier than usual.", "The gap in r²SCAN is typically 20 to 30% too narrow, by our tests."], "structure": {"cell": {"a": 8.456}, "sites": [["Ra", "8c", 0.25, 0.25, 0.25], ["Lu", "4a", 0, 0, 0], ["Sb", "4b", 0.5, 0.5, 0.5], ["O", "24e", 0.2622, 0, 0]], "relaxed_in": "r²SCAN", "starting_structure": "a guess, made by putting other elements into another crystal's structure, with its cell estimated from like compounds, by learned potentials and a fit to DFT's volumes"}, "values": {"sites": {"Ra": {"Vzz_1e21_V_per_m2": 0.0}, "Lu": {"Vzz_1e21_V_per_m2": 0.0}, "Sb": {"Vzz_1e21_V_per_m2": 0.0}, "O": {"Vzz_1e21_V_per_m2": 8.1, "asymmetry": 0.0, "Vzz_axis": "along ⟨100⟩ (along its bonds to Lu and Sb)", "isotope": "17O", "quadrupole_coupling_size_MHz": 5.01, "highest_NQR_line_MHz": 1.5}}}, "ground_state": {"method": "r²SCAN", "program": "dft", "energy_above_hull_meV_per_atom": 0, "magnetic_order": "none"}, "notes_on_the_results": {"notes": ["Among the atoms of O, Vzz lies along 3 different directions.", "By Löwdin's projections, O's p orbital along the axis of Vzz holds 1.54 electrons, and the two across it 1.75 each on average. These counts move charge from anions to cations, so they compare only between sites with like neighbours, and to about 0.03 electron. In our tests such counts followed large changes of a gradient, but not always those of about 10%."]}, "run_times": {"this_property": ["r²SCAN single point with electric field gradients (10 atoms, 7×7×7 k-mesh): 11 s on 4 vCPUs (Intel Xeon).", "r²SCAN single point (10 atoms, 7×7×7 k-mesh): 13 s on 4 vCPUs (Intel Xeon).", "Together these used 96 vCPU-seconds."]}}